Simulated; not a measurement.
{"formula": "Ti3MnPd2Al3", "space_group": "P-62m", "property": "optical response and colour of a metal", "method": {"name": "r²SCAN", "program": "dft", "known_error": "In our tests on 21 metals, its reflectance near 633 nm missed the measured one by 4 percentage points in the median, but by 19 to 28 in copper, TiN and AuAl₂, and in an earlier test by 38 in VN."}, "notes": ["The spectrum is that of independent particles, without local fields or spin–orbit coupling. The free electrons' damping isn't calculated, but taken as 0.1 eV. The transitions between bands are smeared by 0.1 eV, and their lifetimes, which would smooth peaks and dips, are left out.", "A reflectance is a flat surface's at normal incidence, and the colour is that of its mirror reflection in daylight. They and ε are means over polarisations. The film is free-standing and has that mean ε, and the sunlight is AM1.5G. The sphere is far smaller than the wavelength, and a value for a range is a mean over photon energy.", "These are the figures of the magnetic order that is given, and can change much with that order. The plasma energy and colour can be far off if the moments are false.", "The lowest plasmon is taken as the first energy at which ε₁ rises through zero with an ε₂ under 2, or under 5 if that zero is sharp. The strongest peak of energy loss can lie far higher. Over 8 eV ε₁ often grazes zero, so the plasmon can be many eV wide, and another zero could have counted. Its energy hasn't been tested against measurement."], "caution": "The crystal's structure or ground state is in some doubt; see the notes after the results.", "values": {"unscreened_plasma_energy_of_free_electrons_eV": 2.26, "least_unscreened_plasma_energy_over_polarisations_eV": 2.2, "polarisation_of_plasmon_and_onset": "none, as they are those of the mean ε", "lowest_plasmon_eV": 16.2, "interband_onset_eV": null, "reflectance_percent": {"450 nm": 51, "550 nm": 55, "633 nm": 56, "650 nm": 56}, "permittivity_at_633_nm": {"ε1": 5.4, "ε2": 28}, "interband_ε2": {"0.5 eV": 38, "0.75 eV": 32, "1 eV": 30, "1.25 eV": 32, "1.5 eV": 28, "2 eV": 27, "3 eV": 17, "5 eV": 9.4}, "colour_CIELAB": {"L*": 79, "a*": 0, "b*": 4, "C*": 4}, "sunlight_absorbed_by_an_opaque_piece_percent": 45, "daylight_through_a_10_nm_film_percent": 18, "width_of_hyperbolic_range_eV": 0.0, "absorption_of_a_small_sphere_in_water_um2_per_um3": {"400 to 700 nm": 12, "700 to 1350 nm": 3.6}, "mean_interband_ε2_from_800_to_2500_nm": 32}, "structure": {"cell": {"a": 7.321, "c": 2.906}, "sites": [["Ti", "3f", 0.2612, 0, 0], ["Mn", "1b", 0, 0, 0.5], ["Pd", "2c", "1/3", "2/3", 0], ["Al", "3g", 0.6229, 0, 0.5]], "relaxed_in": "r²SCAN", "starting_structure": "a calculated one from the Alexandria database"}, "ground_state": {"method": "r²SCAN", "program": "dft", "energy_above_hull_meV_per_atom": 64, "magnetic_order": "ferrimagnetic", "kind_of_order_is_decided_in_this_method": false}, "notes_on_the_results": {"notes": ["The free electrons' plasma energy is 2.26 eV (2.3 across c and 2.2 along c). The mean ε₁ first rises through zero at 0.31 eV, but with an ε₂ of 51 that is too damped to count as a plasmon. The lowest zero that is sharp, or has little loss, is the plasmon at 16.20 eV.", "The mean ε₂ of the transitions between bands is already over 1 at 0.3 eV, the lowest energy that is looked at, so no onset is given. A clear window, in which it stays under 1 just above the plasmon, is looked for only where the plasmon lies under 5 eV.", "At 633 nm, depending on the polarisation, it reflects 55% across c and 58% along c, a contrast of 2 points by the unrounded values.", "The absorption of a small sphere of it in water has no strong, clear peak between 0.5 and 5 eV, but rises to 52 μm² per μm³ by 5 eV. The sphere's plasmon needs ε₁ near −3.5 and a small ε₂.", "From 2.49 eV to 3.37 eV, ε₁ is negative for one polarisation and positive for another, and that is the widest of several such stretches. But to count as hyperbolic it has to be larger in size than ε₂ in both, and no such range is 0.05 eV wide. Within that stretch it comes nearest at 2.87 eV, where ε is 3.5 + 16i across c and −3.9 + 18i along c.", "The remaining notes are on the crystal's structure and ground state.", "The magnetic order is undecided, since the lowest states are too close to rank with confidence. DFT often gives a metal weak moments that the real one lacks, so this one's may not be real."]}, "run_times": {"this_property": ["r²SCAN single point with independent-particle optics (9 atoms, 833 k-points, 121 bands, k·p interpolation between the k-points, spin-polarised): 3.4 min on 4 vCPUs (AMD EPYC)."]}}